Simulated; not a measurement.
{"molecule": "ZrO", "what": "The cross section and rate for the ionisation of zirconium monoxide by electrons, with its polarisability, in the gas", "formula": "OZr", "about": "Each species is calculated as one molecule in vacuum, in its lowest form found. Molecules are chosen to fill series, and some have never been made.", "series": ["The ions of MO, in the gas", "The ions of Zr(O)Hₙ, in the gas", "The ions of ZrOFₙ, in the gas", "The ions of ZrOClₙ, in the gas", "The ions of ZrOBrₙ, in the gas", "The ions of ZrOIₙ, in the gas", "The ions of ZrO(OH)ₙ, in the gas"], "method": {"structure": "The lowest form found of the neutral, a singlet, from starts that the learned potential OrbMol-v2 proposed. It was relaxed in ωB97X-D3(BJ), in PySCF.", "cross_section": "The binary-encounter-Bethe (BEB) model of Kim and Rudd (Phys. Rev. A 50, 3954), a formula with no fitted constant, on the binding and kinetic energies of Hartree–Fock orbitals from PySCF 2.15.1. Those are in def2-TZVP. The level with the largest share (98%) of the orbital that ωB97X-D3(BJ)'s ion lacks is moved to ωB97M-V's vertical ionisation energy, as is any that lies above that, and the others keep Hartree–Fock's energies, which are often too deep. The rates depend strongly on those levels, so they're rougher than the peak. It's the total over all the ions that a collision gives, but leaves out excitation followed by autoionisation. Orbitals of like energies are listed together. Atoms beyond Ne have that basis uncontracted, and SBKJC core potentials, after Huo and Kim (Chem. Phys. Lett. 319, 576). Ionisation from those cores is left out.", "on_G₀W₀'s_levels": "The same sum, on ωB97X-D3(BJ)'s orbitals in that basis, with their binding energies from PySCF's G₀W₀ (density-fitted, by analytic continuation), and with no level moved. Each estimates a band of the photoelectron spectrum, without spin–orbit coupling, though beyond about 20 eV a real band often breaks up into satellites. Levels that DFT puts deeper than 40 eV only keep DFT's energies, and are marked so. A level's make-up is Löwdin's, in the free atoms' orbitals. Each spin has levels of its own, which only roughly stand for the ion's multiplets.", "dipole_and_polarisability": "ωB97M-V without its VV10 term, in PySCF, with all electrons in x2c-TZVPPall and diffuse functions. The polarisability is the electronic part alone, from the dipole in small static fields."}, "checks_against_measurements": ["On 1 measured peak cross section of a transition metal's compound, BEB on Hartree–Fock's levels is off by 0.30 Å² (2.0%), but that is too few to judge. BEB on G₀W₀'s levels is off by 9.7%.", "The rates, and the cross sections away from the peak, aren't checked.", "On 23 measured first photoelectron bands of transition metals' compounds (mostly closed shells), G₀W₀ is off by a mean of 0.25 eV (2.6%) and at most 0.7 eV, which passes the limit of 5% that was set beforehand. Their deeper levels aren't checked.", "On 16 measured polarisabilities (of hydrides, halides, three metallocenes and OsO4), ωB97M-V is off by a mean of 0.31 Å³ (3.6%), which passes the limit of 6% that was set beforehand, as do its trends. It had no case like this one, so this counts as unchecked."], "doubts": ["Some of these results are doubtful; see the notes after them."], "vertical_ionisation_energy_eV": {"ωB97M-V": 6.7, "PBE0-D3(BJ)": 6.73, "r²SCAN-D4": 6.78, "B2GP-PLYP-D3(BJ)": 6.75, "CCSD(T)": 6.88}, "Hartree–Fock_orbitals_[binding_eV,kinetic_eV,electrons]": [[6.9, 17.0, 2, "moved to the ionisation energy"], [12.7, 52.7, 4], [12.9, 63.2, 2], [30.7, 80.3, 2], [41.5, 41.3, 4], [43.5, 42.7, 2], [69.1, 27.6, 2], [558.3, 794.6, 2]], "BEB_cross_section_Å²": {"8 eV": 0.663, "10 eV": 1.61, "12 eV": 2.36, "15 eV": 3.52, "20 eV": 5.02, "30 eV": 6.49, "50 eV": 7.29, "70 eV": 7.29, "100 eV": 6.88, "200 eV": 5.34, "500 eV": 3.12, "1000 eV": 1.89}, "its_peak": {"eV": 59, "Å²": 7.35}, "BEB_rate_coefficient_for_Maxwellian_electrons_m³_per_s": {"kT = 2 eV": {"value": 1.7e-15, "with_the_methods'_highest_and_lowest_ionisation_energies": [1.5e-15, 1.7e-15]}, "kT = 3 eV": {"value": 6.9e-15, "with_the_methods'_highest_and_lowest_ionisation_energies": [6.2e-15, 6.9e-15]}, "kT = 5 eV": {"value": 2.5e-14, "with_the_methods'_highest_and_lowest_ionisation_energies": [2.3e-14, 2.5e-14]}, "kT = 10 eV": {"value": 8e-14, "with_the_methods'_highest_and_lowest_ionisation_energies": [7.7e-14, 8e-14]}}, "on_G₀W₀'s_levels": {"G₀W₀_levels_[binding_eV,kinetic_eV,electrons,make-up]": [[7.0, 16.5, 2, "68% Zr 5s, 25% Zr 4d"], [11.7, 64.2, 2, "73% O 2p"], [11.9, 54.3, 4, "76% O 2p, 22% Zr 4d"], [26.1, 83.1, 2, "77% O 2s"], [38.0, 41.4, 6, "95% Zr 4p"], [61.4, 27.8, 2, "98% Zr 4s", "DFT's"], [522.4, 793.9, 2, "100% O 1s", "DFT's"]], "BEB_cross_section_Å²": {"8 eV": 0.486, "10 eV": 1.39, "12 eV": 2.14, "15 eV": 3.48, "20 eV": 5.05, "30 eV": 6.62, "50 eV": 7.57, "70 eV": 7.63, "100 eV": 7.23, "200 eV": 5.64, "500 eV": 3.3, "1000 eV": 2.0}, "its_peak": {"eV": 61, "Å²": 7.66}, "BEB_rate_coefficient_for_Maxwellian_electrons_m³_per_s": {"kT = 2 eV": 1.4e-15, "kT = 3 eV": 6.3e-15, "kT = 5 eV": 2.4e-14, "kT = 10 eV": 8.1e-14}, "agreement": "Its first level, at 6.96 eV, is 4% above ωB97M-V's vertical ionisation energy. Its peak is 4% above that on Hartree–Fock's levels, and its rate at kT = 3 eV is 9% below theirs."}, "in_ωB97M-V": {"dipole_moment_D": 3.17, "mean_polarisability_Å³": 14.7}, "atoms_in_ωB97X-D3(BJ)_Å": "Zr 0.000 0.000 0.000; O 0.341 0.684 1.529", "notes_on_the_results": {"doubts": ["The methods disagree on the spin of ZrO: the triplet is lower in PBE0-D3(BJ) and r²SCAN-D4, by up to 0.09 eV. The relaxed ZrO is taken as the singlet in every method.", "In ωB97M-V, ZrO is a mixture of spins (⟨S²⟩ is 0.49, against 0.00 for a pure singlet), and no energy is corrected for that.", "The lowest state of ZrO⁺ at the neutral's structure differs from the neutral's by more than one electron's orbital, so a spectrum's first strong band may be another's."]}, "run_times": ["ωB97X-D3(BJ) relaxations of a neutral species, with its vibrations, and its single points in four functionals and with spin–orbit coupling, and its ions at that structure, its Hartree–Fock orbitals and its dipole in small fields, in PySCF (2 atoms): 149 s on 4 vCPUs (AMD EPYC).", "ωB97X-D3(BJ) single points of a neutral and its cation, with the neutral's Hartree–Fock orbitals and G0W0 levels, in PySCF (2 atoms): 28 s on 4 vCPUs (AMD EPYC)."]}